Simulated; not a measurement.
{"formula": "TlPuVO6", "space_group": "C2", "property": "Bader charges", "method": {"name": "r²SCAN+U (U = 1 eV on Pu and 1 eV on V), with Bader's analysis of the density", "program": "our DFT code", "known_error": "In our tests on over 100 crystals, our DFT code's and VASP's mean charges of an element differed by 0.01 e in the median, and by about 0.3 e at most, in perchlorates, where our DFT code's match a calculation with all the electrons."}, "notes": ["Sites are numbered by element in the order of the structure's list, and are given only where an element's atoms differ by 0.05 e or more.", "A Bader charge is not an oxidation state: in a salt it's usually smaller, and in an alloy it also counts how the atoms share the space.", "Our own script averages the atoms' charges, and gives any maximum of the density on a bond between two like atoms of a non-metal or metalloid to those atoms.", "The values leave out spin–orbit coupling.", "The remaining notes are on the crystal's structure and ground state.", "r²SCAN+U can choose the wrong magnetic order, or give one to a crystal that really has none."], "caution": "The crystal's structure or ground state is in some doubt; see the notes after the results.", "values": {"mean_charges_e": {"Tl": 0.87, "Pu": 2.74, "V": 2.26, "O": -0.98}, "charges_of_unlike_sites_e": {"O1": -1.04, "O2": -0.8, "O3": -1.09}, "mean_basin_volumes_Å3": {"Tl": 31.7, "Pu": 15.4, "V": 7.5, "O": 17.6}}, "structure": {"cell": {"a": 5.023, "b": 11.214, "c": 5.883, "beta": 95.92}, "sites": [["Tl", "2a", 0, 0, 0], ["Pu", "2b", 0, 0.7179, 0.5], ["V", "2b", 0, 0.4401, 0.5], ["O", "4c", 0.1421, 0.5402, 0.3324], ["O", "4c", 0.2463, 0.7192, 0.7345], ["O", "4c", 0.2495, 0.8581, 0.3468]], "relaxed_in": "r²SCAN+U (U = 1 eV on Pu and 1 eV on V)", "starting_structure": "a calculated one from the Alexandria database"}, "ground_state": {"method": "r²SCAN+U", "program": "our DFT code", "energy_above_hull_meV_per_atom": 90, "magnetic_order": "ferromagnetic", "kind_of_order_is_decided_in_this_method": false}, "notes_on_the_results": {"notes": ["The basins leave out 3% of the cell, where the density is under 0.001 electrons per bohr³.", "The remaining notes are on the crystal's structure and ground state.", "The ground state's moments on plutonium are the spins alone, without the orbital moments that spin–orbit coupling brings. The real moments on plutonium, and their order, may be quite different, or they may vanish.", "The magnetic order is undecided, since the lowest states are too close to rank with confidence."]}, "run_times": {"this_property": ["Our DFT code, r²SCAN+U single point with Bader charges (9 atoms, 240 k-points, spin-polarised): 17 s on 16 vCPUs (AMD EPYC)."]}}